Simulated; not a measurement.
{"formula": "CsMgAsO4", "space_group": "R-3", "property": "spin–orbit splittings at the band edges", "method": {"name": "r²SCAN with spin–orbit coupling", "program": "dft", "known_error": "In our tests on 11 semiconductors with no atom heavier than tellurium, r²SCAN's split-off energies were typically 5% under the measured ones (in Carrier and Wei, arXiv:cond-mat/0403409), while its gaps are usually too narrow, and its spin splittings have had only one test against measurement (Sakano et al., arXiv:1205.3005)."}, "notes": ["The bands, and so the gap, were made self-consistent with spin–orbit coupling, with no atom moved.", "The crystal has an inversion, which with time reversal keeps every level twofold, so no band's spins are split.", "Coordinates of k are in the reciprocal axes of the conventional cell.", "The remaining notes are on the crystal's structure and ground state.", "The gap in r²SCAN is typically 20 to 30% too narrow, by our tests."], "values": {"r²SCAN_gap_without_the_coupling_eV": 4.54, "r²SCAN_gap_with_the_coupling_eV": 4.53, "valence_top_at": "near k = (0.25, 0.31, 0.78)", "conduction_bottom_at": "Γ", "valence_spin_splitting_meV": 0, "valence_spin_splitting_coefficient_α_eV_Å": 0, "conduction_spin_splitting_meV": 0, "conduction_spin_splitting_coefficient_α_eV_Å": 0}, "structure": {"cell": {"a": 5.099, "c": 31.198}, "sites": [["Cs", "6c", 0, 0, 0.2105], ["Mg", "6c", 0, 0, 0.3351], ["As", "6c", 0, 0, 0.0548], ["O", "6c", 0, 0, 0.1084], ["O", "18f", 0.0057, 0.3206, 0.9627]], "relaxed_in": "r²SCAN", "starting_structure": "a guess, made by putting other elements into another crystal's structure, and relaxing or resizing it with learned potentials"}, "ground_state": {"method": "r²SCAN", "program": "dft", "energy_above_hull_meV_per_atom": 0, "magnetic_order": "none"}, "notes_on_the_results": {"notes": ["Without the coupling, neither edge is a threefold level that lies clear of the other bands, so no split-off energy is given."]}, "run_times": {"this_property": ["r²SCAN+SOC single point with band energies (14 atoms, 49 k-points, with a search for the band edges over many further k-points): 11 s on 16 vCPUs (Intel Xeon)."]}}